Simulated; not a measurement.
{"formula": "CaCu2O4", "space_group": "I4_1/a", "property": "effective masses", "method": {"name": "r²SCAN without spin–orbit coupling or phonons, as the bare bands' conductivity masses, averaged over each edge's carriers at 300 K", "program": "The DFT code and BoltzTraP2 26.3.1"}, "notes": ["A carrier's mass is the harmonic mean over directions.", "The distance to the next band is the least at one k-point, among the states within 0.1 eV of the edge.", "Coordinates of k are in the reciprocal axes of the conventional cell.", "The remaining notes are on the crystal's structure and ground state.", "In our tests on oxides and fluorides of Cu or Ag that is beyond divalent, the gap in r²SCAN was typically 45 to 65% narrower than HSE06's, which may itself be too wide."], "caution": "Some of these results are doubtful; see the notes after them.", "values": {"electron_mass_mₑ": 2.6, "electron_masses_by_direction_mₑ": {"in the ab plane": 2.1, "along c": 5.2}, "electron_density_of_states_mass_mₑ": 3.0, "effective_density_of_conduction_states_at_300_K_per_cm3": 1.3e+20, "conduction_bottom_at": "Γ", "distance_to_the_next_conduction_band_eV": 0.62, "hole_mass_mₑ": 6.8, "hole_masses_by_direction_mₑ": {"in the ab plane": 5.6, "along c": 12}, "hole_density_of_states_mass_mₑ": 17, "effective_density_of_valence_states_at_300_K_per_cm3": 1.8e+21, "valence_top_at": "near k = (0.14, 0.43, 0)", "distance_to_the_next_valence_band_eV": 0.05}, "structure": {"origin_choice": 2, "cell": {"a": 5.705, "c": 9.392}, "sites": [["Ca", "4a", 0, 0.25, 0.125], ["Cu", "8d", 0, 0, 0.5], ["O", "16f", 0.1423, 0.0247, 0.3257]], "relaxed_in": "r²SCAN", "starting_structure": "a calculated one from the Materials Project"}, "ground_state": {"method": "r²SCAN", "program": "dft", "energy_above_hull_meV_per_atom": 0, "magnetic_order": "none"}, "notes_on_the_results": {"notes": ["The gap of these bands, 0.97 eV, is well under HSE06's with spin–orbit coupling, 2.27, but HSE06 can overstate the gaps of such compounds, so either may be the nearer.", "The remaining notes are on the crystal's structure and ground state.", "Learned potentials relaxed some other structures of this formula and put them higher, and DFT didn't calculate them, so one may still be lower."], "on_the_method": {"known_error": "We have no test on bands as narrow as its holes', whose masses depend strongly on the functional, and whose real carriers often hop as small polarons."}}, "run_times": {"this_property": ["r²SCAN single point with band energies, 2 runs (14 atoms, 144 k-points): 7 s (bands at 1 k-point) and 11 s (bands at 48 k-points) on 4 vCPUs (AMD EPYC).", "r²SCAN single point with band energies, 4 runs (14 atoms, 144 k-points): from 8 s (bands at 320 k-points) to 21 s (bands at 296 k-points) on 16 vCPUs, summing to 49 s.", "BoltzTraP2, band interpolation and Boltzmann transport (14 atoms, 7 bands, 461 irreducible k-points): 11 s on 4 vCPUs (AMD EPYC).", "Together these used 15 vCPU-minutes."]}}